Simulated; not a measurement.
{"formula": "Bi2IrO6", "space_group": "Pc", "property": "vacancy", "of": {"defect": "O vacancy", "site": ["O", "2a", 0.1525, 0.0076, 0.8086], "charge": 0}, "method": {"name": "r²SCAN supercell, relaxed in a fixed cell", "program": "dft", "known_error": "In 25 pure metals the vacancy's energy was 0.3 eV from the measured one on average and up to 1.1 eV off, and O's in twelve oxides 0.8 eV and up to 1.9; no alloy or metallic compound was checked, and of magnetic compounds only two oxides, whose O vacancies were 0.3 and 0.9 eV too high."}, "notes": ["It is in an antiferromagnetic supercell of 72 atoms that repeats every 10.3 Å.", "An element's sites are numbered in the order in which the structure lists them.", "The values leave out spin–orbit coupling.", "The remaining notes are on the crystal's structure and ground state.", "Without a U, r²SCAN can turn an insulating oxide or halide with moments into a metal.", "The magnetic orders were compared without spin–orbit coupling, which is strong on Ir, and can change which is lowest.", "r²SCAN can give a metal moments that are too large, or that the real one lacks, and can choose the wrong order."], "caution": "Some of these results are doubtful; see the notes after them.", "values": {"formation_energy_with_its_atom_put_in_its_element_eV": 0.4, "the_same_with_no_atom_moved_eV": 2.39, "element_as": "O₂ molecules", "change_of_net_moment_muB": 0.0}, "structure": {"cell": {"a": 8.783, "b": 5.273, "c": 5.273, "beta": 106.88}, "sites": [["Bi", "2a", 0, 0.2373, 0], ["Bi", "2a", 0.3157, 0.2637, 0.6532], ["Ir", "2a", 0.6539, 0.2494, 0.2643], ["O", "2a", 0.1525, 0.0076, 0.8086], ["O", "2a", 0.159, 0.4916, 0.3129], ["O", "2a", 0.4325, 0.3274, 0.1432], ["O", "2a", 0.6019, 0.0486, 0.5361], ["O", "2a", 0.6997, 0.4483, 0.9863], ["O", "2a", 0.874, 0.1717, 0.3788]], "relaxed_in": "r²SCAN", "starting_structure": "a guess, made by putting other elements into another crystal's structure, and relaxing or resizing it with learned potentials"}, "ground_state": {"method": "r²SCAN", "program": "dft", "energy_above_hull_meV_per_atom": 16, "magnetic_order": "antiferromagnetic"}, "notes_on_the_results": {"notes": ["Of the sites that DFT relaxed, the cheapest is O1.", "Relaxing moves the nearest atoms: 4 Bi by 0.11 to 0.38 Å outwards; 3 O by 0.19 Å inwards on average. The distances that shorten by 0.4 Å or more, to under 3.6 Å, are 1 Bi–O from 3.16 to 2.71 Å and 1 Bi–O from 3.31 to 2.76 Å.", "A learned potential (PET-OMat) gave DFT its first guesses, and found no other low minimum by pushing the atoms around this vacancy. From the undistorted crystal, DFT reached the same energy. Also relaxed: O2, 0.01 eV higher (its largest move is Bi's 0.34 Å); O3, 0.96 eV higher (its largest move is O's 0.38 Å). Part of that comparison is only on the relaxation's coarser k-points. Further sites were relaxed only with that potential, which puts O6, O4 and O5 higher, though it can misrank them.", "The crystal lies above a mixture that has elemental O, so O's chemical potential in it may be above the element's, which would raise the energy by as much.", "The remaining notes are on the crystal's structure and ground state.", "Learned potentials relaxed some other structures of this formula and put them higher, and DFT didn't calculate them, so one may still be lower.", "Spin–orbit coupling takes the ground state's density of states at the Fermi level from 0.07 to 0.17 per eV per atom."]}, "run_times": {"this_property": ["The learned potential PET-OMat, relaxations of a supercell with a vacancy (71 atoms, 6 defect positions): 2.2 min on 16 vCPUs (Intel Xeon).", "r²SCAN relaxation in a fixed cell, 7 runs (24 k-points, spin-polarised): from 3.2 min (72 atoms, 6 steps) to 13 min (71 atoms, 15 steps) on 16 vCPUs, summing to 54 min.", "r²SCAN single point, 7 runs (spin-polarised): from 15 s (18 atoms, 96 k-points) to 12 min (71 atoms, 168 k-points) on 16 vCPUs, summing to 36 min.", "Together these used 25 vCPU-hours.", "Its runs, timed or not, include those on the perfect crystal, but not any shared ones behind its element's energy."]}}